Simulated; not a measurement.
{"material": "P6₃/mmc PtSn(10-10) on Fd-3m LaMg₂(111)", "family": "joints between two conductors", "design": {"substrate": "LaMg2", "film": "PtSn", "fit": 1}, "method": "One abrupt interface between two stoichiometric slabs in vacuum, at 0 K, with the film strained to the substrate. Each crystal was relaxed beforehand in r²SCAN+rVV10 in VASP. The learned potential PET-MAD ranked its faces and endings, and with D3 chose the arrangement, and but for a ferromagnet set the film's thinning and inner displacements and each slab's far face, which DFT holds as they are. r²SCAN+rVV10 in our DFT code (PAW, 480 eV, dipole correction) relaxed up to 6 Å on each side of the interface, and the same atoms of each slab alone, for up to three pairs of endings. The values are those of the pair with the highest work of separation less what its two cuts cost in the potential.", "check_against_measurements": {"summary": "The works were compared with published values for 30 pairs. The 6 pairs of solid elements, whose values rest on estimated surface energies, were 0.27 J/m² off (root mean square), but the 24 of a metal on a carbide, nitride or boride, mostly measured as liquid drops and then raised by 28% (the median by which the solid metals' calculated surface energies exceed their liquids' measured surface tensions), were 1.3 J/m² too high on average, and their differences hardly beat predicting none (1.15 against 1.26 J/m²). The work functions of 41 faces, nearly all of elements, were 0.31 eV off, and 0.11 eV too low on average. Works between other compounds, and the distance, are unchecked. About a fifth of the library was added after this comparison: most of its magnets, ordered alloys and semimetals, every crystal of over 24 atoms, and those with Pr, Nd or a noble gas.", "properties": {"work of separation": {"bar": "missed, with an error in a change of 1.18 J/m², against a bar of 0.45 and 1.44 for predicting no change", "least_change_taken_as_resolved": "1.45 J/m²"}, "contact potential": {"bar": "missed, with an error in a change of 0.41 eV, against a bar of 0.30 and 0.82 for predicting no change", "least_change_taken_as_resolved": "0.45 eV"}}}, "known_limit": "Where a line on other endings gives only their values, their warnings weren't printed. Such an ending may have a field, charge in its bands, next to no gap or rearranged atoms, as about half of those in a test of junctions did.", "warnings": ["Nothing tests whether the two crystals would react, or whether this interface could be grown. Other faces, endings or oxygen contents can give very different values."], "substrate": {"formula": "LaMg2", "space_group": "Fd-3m", "lattice_lengths_A": [8.759, 8.759, 8.759], "face": "(111)", "cells_in_the_ending": 1, "outer_planes_before_relaxing": "La, Mg at 0.6 Å, La at 1.3 Å", "bare_work_function_eV": 3.11}, "film": {"formula": "PtSn", "space_group": "P6_3/mmc", "lattice_lengths_A": [4.128, 4.128, 5.466], "face": "(10-10)", "cells_in_the_ending": 1, "outer_planes_before_relaxing": "Sn, Pt₂ at 1.2 Å, Sn at 2.4 Å", "bare_work_function_eV": 4.52}, "fit": "6 cells of PtSn(10-10) on 4 of LaMg₂(111), with [0001] along [1-21], in 132.9 Å² and 168 atoms; the film is strained by +0.0% and −1.9% in the plane and +0.9% along its normal", "values": {"work_of_separation_J_per_m2": 2.49, "shortest_distance_across_A": 2.75, "contact_potential_eV": 1.41}, "standard_errors": {}, "definitions": {"work_of_separation_J_per_m2": "The energy to part the interface into two relaxed slabs, with the film still strained.", "shortest_distance_across_A": "The shortest distance between an atom of the substrate and one of the film.", "contact_potential_eV": "The film's work function less the substrate's, on the bare faces that join."}, "search": ["the learned potential PET-MAD, with D3's dispersion, relaxed 32 placings of 2 pairs of endings, and has a work of separation of 2.44 J/m² for this one", "LaMg₂ ends, before relaxing and in one cell of its face, in La, Mg at 0.6 Å, La at 1.3 Å", "PtSn ends, before relaxing and in one cell of its face, in Sn, Pt₂ at 1.2 Å, Sn at 2.4 Å"], "other_endings": ["in the same DFT with LaMg₂ ending in Mg₃, La at 1.9 Å, Mg at 2.5 Å, which ranks 0.29 J/m² behind: contact potential +0.68 eV and work of separation 2.20 J/m²"], "bonding": "shortest distance across 2.75 Å (Sn–Mg, the film's atom first); contacts within 1.17 times their covalent radii and 0.7 Å of both atoms' shortest: Sn–Mg 3.0 per nm² at 2.75–2.89 Å, Pt–Mg 1.5 per nm² at 2.89–2.90 Å, Pt–La 10.5 per nm² at 2.95–3.57 Å, Sn–La 12.0 per nm² at 3.21–3.57 Å", "structure": {"cell_A": [[0.0, 10.727, 0.0], [-12.387, 0.0, 0.0], [0.0, 0.0, 40.96]], "symbols": "Mg Mg Mg La Mg La Mg Mg Mg La Mg La Mg Mg Mg La Mg La Mg Mg Mg La Mg La Mg Mg Mg La Mg La Mg Mg Mg La Mg La Mg Mg Mg La Mg La Mg Mg Mg La Mg La Mg Mg Mg La Mg La Mg Mg Mg La Mg La Mg Mg Mg La Mg La Mg Mg Mg La Mg La Sn Pt Pt Sn Sn Pt Pt Sn Sn Pt Pt Sn Sn Pt Pt Sn Sn Pt Pt Sn Sn Pt Pt Sn Sn Pt Pt Sn Sn Pt Pt Sn Sn Pt Pt Sn Sn Pt Pt Sn Sn Pt Pt Sn Sn Pt Pt Sn Sn Pt Pt Sn Sn Pt Pt Sn Sn Pt Pt Sn Sn Pt Pt Sn Sn Pt Pt Sn Sn Pt Pt Sn Sn Pt Pt Sn Sn Pt Pt Sn Sn Pt Pt Sn Sn Pt Pt Sn Sn Pt Pt Sn Sn Pt Pt Sn", "substrate_atoms": 72, "positions_from_the_learned_potential_A": [[-4.66, 2.68, 6.74], [-7.75, 2.68, 6.74], [-3.11, 10.72, 6.74], [-6.21, 10.72, 8.53], [-6.2, 3.57, 9.19], [-3.1, 1.79, 9.74], [-7.74, 4.47, 11.66], [-4.65, 4.47, 11.66], [-6.19, 1.79, 11.66], [-3.1, 1.79, 13.56], [-6.19, 0.0, 14.19], [-6.23, 3.58, 14.8], [-1.5, 0.89, 16.53], [-4.71, 0.94, 16.6], [-3.13, 3.6, 16.61], [-6.0, 3.59, 18.72], [-2.96, 1.67, 18.87], [-6.06, 0.11, 19.94], [-7.76, 8.04, 6.74], [-10.85, 8.04, 6.74], [-6.21, 5.35, 6.74], [-9.3, 5.36, 8.53], [-9.3, 8.93, 9.19], [-6.2, 7.15, 9.74], [-10.84, 9.83, 11.66], [-7.74, 9.83, 11.66], [-9.29, 7.15, 11.66], [-6.19, 7.15, 13.56], [-9.29, 5.36, 14.19], [-9.26, 8.95, 14.8], [-4.7, 6.22, 16.7], [-7.72, 6.26, 16.81], [-6.29, 8.94, 16.73], [-9.48, 8.95, 18.75], [-5.98, 7.15, 19.34], [-9.38, 5.47, 19.94], [-10.86, 2.68, 6.74], [-1.56, 2.68, 6.74], [-9.3, 10.72, 6.74], [-0.01, 10.72, 8.53], [-0.01, 3.57, 9.19], [-9.3, 1.79, 9.74], [-1.55, 4.47, 11.66], [-10.84, 4.47, 11.66], [-12.39, 1.79, 11.66], [-9.29, 1.79, 13.56], [0.0, 0.0, 14.19], [-12.34, 3.58, 14.83], [-7.76, 0.9, 16.81], [-10.78, 0.86, 16.71], [-9.19, 3.57, 16.74], [-12.37, 3.59, 17.92], [-9.48, 1.78, 19.36], [-0.06, 0.15, 20.18], [-1.57, 8.04, 6.74], [-4.65, 8.04, 6.74], [-0.01, 5.35, 6.74], [-3.11, 5.36, 8.53], [-3.1, 8.93, 9.19], [-0.01, 7.15, 9.74], [-4.65, 9.83, 11.66], [-1.55, 9.83, 11.66], [-3.1, 7.15, 11.66], [0.0, 7.15, 13.56], [-3.1, 5.36, 14.19], [-3.14, 8.95, 14.83], [-10.78, 6.3, 16.61], [-1.58, 6.25, 16.54], [-12.35, 8.97, 16.61], [-3.11, 8.95, 17.91], [-0.14, 7.04, 18.89], [-3.05, 5.52, 20.18], [-1.53, 0.2, 34.22], [-3.59, 9.57, 33.13], [-3.59, 1.56, 33.14], [-5.66, 2.88, 31.97], [-3.59, 0.2, 30.79], [-1.53, 9.58, 29.59], [-1.53, 1.54, 29.58], [-3.59, 2.88, 28.39], [-1.53, 0.2, 27.21], [-3.6, 9.59, 26.0], [-3.6, 1.54, 26.01], [-5.66, 2.96, 24.83], [-3.56, 0.22, 23.61], [-1.45, 9.59, 22.51], [-1.45, 1.55, 22.43], [-3.65, 2.64, 21.36], [-1.53, 5.56, 34.22], [-3.59, 4.21, 33.13], [-3.59, 6.93, 33.14], [-5.66, 8.24, 31.97], [-3.59, 5.56, 30.79], [-1.53, 4.22, 29.59], [-1.53, 6.9, 29.58], [-3.59, 8.24, 28.39], [-1.53, 5.56, 27.21], [-3.59, 4.22, 26.03], [-3.6, 6.9, 26.03], [-5.65, 8.17, 24.81], [-3.62, 5.58, 23.67], [-1.6, 4.22, 22.5], [-1.6, 6.92, 22.42], [-3.54, 8.62, 21.13], [-5.66, 0.2, 34.22], [-7.72, 9.57, 33.13], [-7.72, 1.56, 33.14], [-9.79, 2.88, 31.97], [-7.72, 0.2, 30.79], [-5.66, 9.58, 29.59], [-5.66, 1.54, 29.58], [-7.72, 2.88, 28.39], [-5.65, 0.2, 27.21], [-7.71, 9.59, 26.0], [-7.72, 1.54, 26.0], [-9.79, 2.8, 24.81], [-7.84, 0.21, 23.59], [-5.65, 9.6, 22.55], [-5.75, 1.54, 22.55], [-7.74, 2.89, 21.36], [-5.66, 5.56, 34.22], [-7.72, 4.21, 33.13], [-7.72, 6.93, 33.14], [-9.79, 8.24, 31.97], [-7.72, 5.56, 30.79], [-5.66, 4.22, 29.59], [-5.66, 6.9, 29.58], [-7.72, 8.24, 28.39], [-5.65, 5.56, 27.21], [-7.73, 4.23, 26.0], [-7.72, 6.9, 25.99], [-9.78, 8.33, 24.83], [-7.59, 5.57, 23.58], [-5.58, 4.27, 22.28], [-5.47, 6.92, 22.19], [-7.7, 8.26, 21.36], [-9.79, 0.2, 34.22], [-11.85, 9.57, 33.13], [-11.85, 1.56, 33.14], [-1.53, 2.88, 31.97], [-11.85, 0.2, 30.79], [-9.79, 9.58, 29.59], [-9.78, 1.54, 29.58], [-11.85, 2.88, 28.39], [-9.78, 0.2, 27.21], [-11.85, 9.59, 26.02], [-11.84, 1.54, 26.03], [-1.52, 2.87, 24.86], [-11.82, 0.22, 23.67], [-9.85, 9.64, 22.28], [-9.96, 1.56, 22.21], [-11.89, 3.24, 21.14], [-9.79, 5.56, 34.22], [-11.85, 4.21, 33.13], [-11.85, 6.93, 33.14], [-1.53, 8.24, 31.97], [-11.85, 5.56, 30.79], [-9.79, 4.22, 29.59], [-9.78, 6.9, 29.58], [-11.85, 8.24, 28.39], [-9.78, 5.56, 27.21], [-11.84, 4.23, 26.0], [-11.84, 6.9, 26.01], [-1.53, 8.23, 24.86], [-11.88, 5.59, 23.61], [-9.79, 4.24, 22.55], [-9.69, 6.91, 22.54], [-11.78, 8.01, 21.36]], "relaxed_positions_A": [[-4.66, 2.68, 6.74], [-7.75, 2.68, 6.74], [-3.11, 10.72, 6.74], [-6.21, 10.72, 8.53], [-6.2, 3.57, 9.19], [-3.1, 1.79, 9.74], [-7.74, 4.47, 11.66], [-4.65, 4.47, 11.66], [-6.19, 1.79, 11.66], [-3.1, 1.79, 13.56], [-6.19, 0.0, 14.19], [-6.25, 3.57, 14.78], [-1.49, 0.9, 16.58], [-4.71, 0.93, 16.63], [-3.15, 3.6, 16.62], [-5.94, 3.59, 18.85], [-2.99, 1.67, 18.9], [-6.14, 0.12, 20.01], [-7.76, 8.04, 6.74], [-10.85, 8.04, 6.74], [-6.21, 5.35, 6.74], [-9.3, 5.36, 8.53], [-9.3, 8.93, 9.19], [-6.2, 7.15, 9.74], [-10.84, 9.83, 11.66], [-7.74, 9.83, 11.66], [-9.29, 7.15, 11.66], [-6.19, 7.15, 13.56], [-9.29, 5.36, 14.19], [-9.23, 8.93, 14.78], [-4.69, 6.22, 16.73], [-7.72, 6.27, 16.82], [-6.28, 8.96, 16.78], [-9.53, 8.95, 18.86], [-6.02, 7.19, 19.37], [-9.33, 5.48, 20.01], [-10.86, 2.68, 6.74], [-1.56, 2.68, 6.74], [-9.3, 10.72, 6.74], [-0.01, 10.72, 8.53], [-0.01, 3.57, 9.19], [-9.3, 1.79, 9.74], [-1.55, 4.47, 11.66], [-10.84, 4.47, 11.66], [-12.39, 1.79, 11.66], [-9.29, 1.79, 13.56], [0.0, 0.0, 14.19], [-12.35, 3.59, 14.81], [-7.76, 0.9, 16.82], [-10.78, 0.86, 16.74], [-9.21, 3.59, 16.78], [-12.41, 3.6, 18.07], [-9.45, 1.82, 19.38], [-0.03, 0.18, 20.26], [-1.57, 8.04, 6.74], [-4.65, 8.04, 6.74], [-0.01, 5.35, 6.74], [-3.11, 5.36, 8.53], [-3.1, 8.93, 9.19], [-0.01, 7.15, 9.74], [-4.65, 9.83, 11.66], [-1.55, 9.83, 11.66], [-3.1, 7.15, 11.66], [0.0, 7.15, 13.56], [-3.1, 5.36, 14.19], [-3.13, 8.95, 14.8], [-10.77, 6.29, 16.64], [-1.6, 6.26, 16.58], [-12.33, 8.96, 16.63], [-3.07, 8.96, 18.05], [-0.11, 7.04, 18.92], [-3.06, 5.55, 20.26], [-1.53, 0.21, 34.31], [-3.59, 9.58, 33.22], [-3.59, 1.58, 33.22], [-5.66, 2.89, 32.05], [-3.59, 0.21, 30.87], [-1.53, 9.6, 29.67], [-1.53, 1.55, 29.67], [-3.59, 2.89, 28.48], [-1.53, 0.21, 27.29], [-3.6, 9.6, 26.08], [-3.59, 1.55, 26.07], [-5.66, 2.98, 24.89], [-3.53, 0.22, 23.66], [-1.43, 9.6, 22.53], [-1.42, 1.58, 22.48], [-3.66, 2.61, 21.4], [-1.53, 5.58, 34.31], [-3.59, 4.22, 33.22], [-3.59, 6.94, 33.22], [-5.66, 8.26, 32.05], [-3.59, 5.58, 30.87], [-1.53, 4.23, 29.67], [-1.53, 6.91, 29.67], [-3.59, 8.26, 28.48], [-1.53, 5.57, 27.29], [-3.59, 4.24, 26.1], [-3.59, 6.91, 26.11], [-5.65, 8.16, 24.89], [-3.63, 5.6, 23.72], [-1.62, 4.23, 22.52], [-1.63, 6.94, 22.47], [-3.59, 8.64, 21.2], [-5.66, 0.21, 34.31], [-7.72, 9.58, 33.22], [-7.72, 1.58, 33.22], [-9.79, 2.89, 32.05], [-7.72, 0.21, 30.87], [-5.66, 9.6, 29.67], [-5.66, 1.55, 29.67], [-7.72, 2.89, 28.48], [-5.66, 0.21, 27.29], [-7.71, 9.6, 26.09], [-7.71, 1.54, 26.08], [-9.79, 2.8, 24.89], [-7.87, 0.21, 23.65], [-5.67, 9.6, 22.64], [-5.75, 1.54, 22.65], [-7.73, 2.9, 21.44], [-5.66, 5.58, 34.31], [-7.72, 4.22, 33.22], [-7.72, 6.94, 33.22], [-9.79, 8.26, 32.05], [-7.72, 5.58, 30.87], [-5.66, 4.23, 29.67], [-5.66, 6.91, 29.67], [-7.72, 8.26, 28.48], [-5.66, 5.57, 27.29], [-7.73, 4.24, 26.09], [-7.73, 6.91, 26.08], [-9.79, 8.35, 24.89], [-7.57, 5.57, 23.65], [-5.57, 4.26, 22.33], [-5.51, 6.91, 22.21], [-7.71, 8.26, 21.44], [-9.79, 0.21, 34.31], [-11.85, 9.58, 33.22], [-11.85, 1.58, 33.22], [-1.53, 2.89, 32.05], [-11.85, 0.21, 30.87], [-9.79, 9.6, 29.67], [-9.79, 1.55, 29.67], [-11.85, 2.89, 28.48], [-9.78, 0.21, 27.29], [-11.85, 9.6, 26.1], [-11.85, 1.55, 26.11], [-1.52, 2.89, 24.92], [-11.81, 0.24, 23.72], [-9.87, 9.63, 22.33], [-9.92, 1.54, 22.22], [-11.85, 3.27, 21.21], [-9.79, 5.58, 34.31], [-11.85, 4.22, 33.22], [-11.85, 6.94, 33.22], [-1.53, 8.26, 32.05], [-11.85, 5.58, 30.87], [-9.79, 4.23, 29.67], [-9.79, 6.91, 29.67], [-11.85, 8.26, 28.48], [-9.78, 5.57, 27.29], [-11.84, 4.24, 26.08], [-11.85, 6.91, 26.07], [-1.53, 8.25, 24.92], [-11.91, 5.58, 23.66], [-9.77, 4.24, 22.65], [-9.69, 6.9, 22.65], [-11.78, 7.98, 21.41]], "largest_force_eV_per_A": 0.043}, "run_times": ["structure search with the learned potential PET-MAD and D3 (168 atoms): 318 s on 16 vCPUs (AMD EPYC).", "r²SCAN+rVV10 relaxation of a slab in our DFT code, 5 runs (72 to 168 atoms): 49 to 2,266 s each on 16 vCPUs (AMD EPYC, Intel Xeon).", "r²SCAN+rVV10 single point of a slab in our DFT code, 2 runs (168 atoms): 360 to 482 s each on 60 vCPUs (AMD EPYC).", "r²SCAN+rVV10 single point of a slab in our DFT code, 3 runs (72 to 96 atoms): 42 to 226 s each on 16 vCPUs (AMD EPYC, Intel Xeon)."]}